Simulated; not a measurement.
{"formula": "La3Rh4Al2", "space_group": "C2/m", "property": "electric field gradients and quadrupole couplings", "method": {"name": "r²SCAN", "program": "dft", "known_error": "In our tests on 74 crystals, 83 quadrupole couplings of various elements lay typically 10% from the measured ones, and within 25% four times in five, though small ones can be far off."}, "notes": ["The gradients are for atoms at rest. Vzz is the tensor's principal value of largest size. A coupling is the size of eQVzz/h, for the isotope's tabulated quadrupole moment Q (Stone, IAEA, INDC(NDS)-0833, 2021). A site's number counts its element's sites in the structure's order."], "caution": "Some of these results are doubtful; see the notes after them.", "structure": {"cell": {"a": 10.664, "b": 4.162, "c": 8.704, "beta": 98.04}, "sites": [["La", "2a", 0, 0, 0], ["La", "4i", 0.3813, 0, 0.6199], ["Rh", "4i", 0.0974, 0, 0.639], ["Rh", "4i", 0.2886, 0, 0.9085], ["Al", "4i", 0.3173, 0, 0.2064]], "relaxed_in": "r²SCAN", "starting_structure": "a calculated one from the Alexandria database"}, "values": {"sites": {"La1": {"Vzz_1e21_V_per_m2": -14.9, "asymmetry": 0.29, "isotope": "139La", "quadrupole_coupling_size_MHz": 74.2, "highest_NQR_line_MHz": 15.8}, "La2": {"Vzz_1e21_V_per_m2": 5.73, "asymmetry": 0.41, "isotope": "139La", "quadrupole_coupling_size_MHz": 28.5, "highest_NQR_line_MHz": 6.01}, "Rh1": {"Vzz_1e21_V_per_m2": -9.74, "asymmetry": 0.87}, "Rh2": {"Vzz_1e21_V_per_m2": 7.73, "asymmetry": 0.27}, "Al": {"Vzz_1e21_V_per_m2": 2.91, "asymmetry": 0.35, "Vzz_axis": "at 77° to its shortest bond (to Rh)", "isotope": "27Al", "quadrupole_coupling_size_MHz": 10.3, "highest_NQR_line_MHz": 3.03}}}, "ground_state": {"method": "r²SCAN", "program": "dft", "energy_above_hull_meV_per_atom": 60, "magnetic_order": "none"}, "notes_on_the_results": {"notes": ["By Löwdin's projections, Al's p orbital along the axis of Vzz holds 0.67 electrons, and the two across it 0.74 each on average. These counts move charge from anions to cations, so they compare only between sites with like neighbours, and to about 0.03 electron. In our tests an imbalance of under 0.2 electron followed the gradient poorly.", "At La1, La2, Rh1 and Rh2, a coarser mesh of k-points may change the gradient by up to a quarter, or by 0.04 × 10²¹ V/m² where it is small.", "Where the asymmetry is near 1, Vzz's sign and axis say little."]}, "run_times": {"this_property": ["r²SCAN single point with electric field gradients, 2 runs (9 atoms): 22 s (1,080 k-points) and 33 s (2,240 k-points) on 16 vCPUs (AMD EPYC).", "r²SCAN single point (9 atoms, 480 k-points): 13 s on 16 vCPUs (AMD EPYC).", "Together these used 18 vCPU-minutes."]}}